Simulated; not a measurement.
{"formula": "Pd2GeO6", "space_group": "C2/m", "property": "lattice thermal conductivity", "of": {"temperature_K": 600}, "method": {"name": "the phonons' Boltzmann equation with three-phonon, four-phonon and isotope scattering, and wave-like tunnelling between branches, on forces from r²SCAN+rVV10", "program": "The DFT code, phono3py 4.13 and FourPhonon 1.3, with our own scripts for the force constants", "known_error": "In our test of r²SCAN+rVV10 near 300 K on 14 crystals of layers or chains, and none of molecules, it was typically a factor of 1.4 from the measured value, and mostly too high."}, "notes": ["The conductivity is a mean over directions, for the perfect lattice as it is at 0 K, whether or not that survives to this temperature.", "The force constants were fitted to the forces in 158 randomly displaced supercells, with Born charges found by perturbation theory with r²SCAN.", "Across weak bonds the value is the least sure: in three layered crystals, other random supercells moved it by 11 to 24%, and the ratio of the best direction to the worst by up to 37%.", "The strongest bonds set the cubic forces' share, which says little of a loosely held atom.", "The carriers' medians are weighted by the heat that each mode carries, and that of the free path needn't be the product of the other two. These medians follow whichever modes still carry the heat, so more scattering can raise them.", "The carriers' speed along a direction is only its part that way, and the figures that name no direction are of the mean.", "Branches are counted from the lowest at each wavevector.", "The phonons' mesh has 918 wavevectors, and a listed mode's share of the heat is that of all its equivalent wavevectors together. The modes nearest Γ also stand for the longer waves that the mesh misses, so their shares, and those of the lowest frequencies, depend on the mesh.", "Tunnelling between branches is in the conductivity, and is left out of the shares of the heat and of the medians.", "The grains' walls are taken to scatter every phonon. The values by axis within one grain include tunnelling.", "The crystal is taken as perfectly ordered, and any mixing of its elements on one kind of site, as in a solid solution, would usually lower the conductivity, and greatly if their masses differ widely.", "An element's sites are numbered in the order in which the structure lists them.", "Wavevectors q are in the reciprocal axes of the conventional cell.", "The remaining notes are on the crystal's structure and ground state.", "In our tests on compounds of Rh, Ir, Pd, Pt or Au with oxygen or a halogen, the gap in r²SCAN+rVV10 was typically 30 to 50% narrower than HSE06's, which may itself be too wide."], "structure": {"cell": {"a": 12.231, "b": 2.971, "c": 5.565, "beta": 96.67}, "sites": [["Pd", "4i", 0.3362, 0, 0.6696], ["Ge", "2a", 0, 0, 0], ["O", "4i", 0.1545, 0, 0.0885], ["O", "4i", 0.1725, 0, 0.5713], ["O", "4i", 0.4984, 0, 0.7743]], "relaxed_in": "r²SCAN+rVV10", "starting_structure": "a calculated one from the Alexandria database"}, "values": {"conductivity_W_per_m_K": 30, "conductivity_by_axis_W_per_m_K": {"a": 24, "b": 43, "c": 18}, "principal_conductivities_W_per_m_K": [1.9, 43, 45], "isotopically_pure_conductivity_W_per_m_K": 31, "conductivity_in_100_nm_grains_W_per_m_K": 19, "conductivity_by_axis_within_one_100_nm_grain_W_per_m_K": {"a": 14, "b": 28, "c": 11}, "frequency_below_which_heat_is_carried_in_100_nm_grains_cm-1": {"50%": 130, "90%": 261}, "percent_of_heat_by_the_lowest_three_branches_in_100_nm_grains": 49, "lattice_thermal_diffusivity_mm2_per_s": 8.9, "isochoric_heat_capacity_MJ_per_m3_K": 3.36, "heat_carriers": {"median_free_path_nm": 39, "median_speed_km_per_s": 4.5, "median_lifetime_ps": 8.1, "percent_of_heat_capacity_that_carries_half_the_heat": 2.7}, "heat_carriers_along_the_best_direction": {"median_speed_km_per_s": 4.1, "median_lifetime_ps": 8.6, "percent_of_heat_capacity_that_carries_half_the_heat": 1.3}, "heat_carriers_along_the_worst_direction": {"median_speed_km_per_s": 1.5, "median_lifetime_ps": 19, "percent_of_heat_capacity_that_carries_half_the_heat": 0.28}, "frequency_below_which_heat_is_carried_cm-1": {"50%": 104, "90%": 234}, "percent_of_heat_by_frequency_cm-1": {"0 to 50": 17, "50 to 100": 30, "100 to 150": 23, "150 to 200": 12, "200 to 250": 10, "250 to 300": 4, "over 300": 4}, "percent_of_heat_by_branch": {"1": 12, "2": 21, "3": 28, "4": 13, "5": 11, "6": 5, "7 to 27": 11}, "modes_that_carry_the_most_heat": [{"branch": 3, "at": "q = (0, 0, 1/9)", "equivalent_wavevectors": 2, "frequency_cm-1": 39, "speed_km_per_s": 7.6, "lifetime_ps": 92, "percent_of_heat": 2.9}, {"branch": 3, "at": "q = (1/3, 0, 0)", "equivalent_wavevectors": 2, "frequency_cm-1": 57, "speed_km_per_s": 7.6, "lifetime_ps": 41, "percent_of_heat": 1.9}, {"branch": 3, "at": "q = (0, 1/17, 0)", "equivalent_wavevectors": 2, "frequency_cm-1": 49, "speed_km_per_s": 7.4, "lifetime_ps": 62, "percent_of_heat": 1.8}, {"branch": 3, "at": "q = (1/3, 1/17, −1/9)", "equivalent_wavevectors": 4, "frequency_cm-1": 58, "speed_km_per_s": 7.0, "lifetime_ps": 34, "percent_of_heat": 1.8}, {"branch": 3, "at": "q = (1/3, 1/17, 0)", "equivalent_wavevectors": 4, "frequency_cm-1": 76, "speed_km_per_s": 7.5, "lifetime_ps": 25, "percent_of_heat": 1.7}, {"branch": 2, "at": "q = (0, 1/17, 1/9)", "equivalent_wavevectors": 4, "frequency_cm-1": 40, "speed_km_per_s": 4.6, "lifetime_ps": 73, "percent_of_heat": 1.5}, {"branch": 3, "at": "q = (0, 1/17, 1/9)", "equivalent_wavevectors": 4, "frequency_cm-1": 62, "speed_km_per_s": 7.5, "lifetime_ps": 27, "percent_of_heat": 1.5}, {"branch": 2, "at": "q = (1/3, 1/17, 0)", "equivalent_wavevectors": 4, "frequency_cm-1": 46, "speed_km_per_s": 4.6, "lifetime_ps": 50, "percent_of_heat": 1.3}], "heat_capacity_weighted_anharmonic_linewidth_percent_of_frequency": 1.4, "cubic_forces_at_classical_thermal_displacements_percent_of_harmonic": 17, "four_phonon_percent_of_heat_carrying_phonons_scattering": 7, "tunnelling_percent_of_conductivity": 2}, "ground_state": {"method": "r²SCAN+rVV10", "program": "dft", "energy_above_hull_meV_per_atom": 76, "magnetic_order": "none"}, "notes_on_the_results": {"notes": ["The direction of the lowest principal value lies 38° from c.", "The conductivity would be 9% higher without four-phonon scattering, and 11% lower in the relaxation-time approximation.", "Our own correction for the longest sound waves, which phono3py's mesh samples poorly, gives 8% of the conductivity.", "By the fitted force constants, the lowest optical mode at Γ is 132 cm⁻¹, with 78% of its kinetic energy on Pd and 22% on O (10% on O1); and the lowest mode of the waves that double the cell, at q = (1, 0, 1/2), is 39 cm⁻¹, moving the atoms mostly along b, with 56% of its kinetic energy on Pd, 25% on O and 19% on Ge. Under 40 cm⁻¹ the fit can be off by tens of cm⁻¹, and can hide a weak instability. A mode can be low because its atoms are heavy, so these shares needn't show which atom is held most loosely.", "A separate calculation of its harmonic spectrum, by frozen waves, found no imaginary mode at its own wavevectors."]}, "run_times": {"this_property": ["Drawing of randomly displaced supercells: 2 s on 4 vCPUs (AMD EPYC).", "r²SCAN+rVV10 single point, 36 runs: from 13 s (27 atoms, 18 k-points) to 19 s (45 atoms, 2×2×2 k-mesh) on 4 vCPUs (AMD EPYC), summing to 9.4 min.", "r²SCAN+rVV10 single point, 126 runs: from 6 s (27 atoms, 24 k-points) to 18 s (45 atoms, 24 k-points) on 16 vCPUs (AMD EPYC), summing to 22 min.", "r²SCAN DFPT permittivity and Born charges with their ground state (9 atoms, 162 k-points, further k-points of its own for the field's response): 18 s on 16 vCPUs (AMD EPYC).", "phono3py and FourPhonon, phonon Boltzmann transport with three-phonon scattering and randomly sampled four-phonon processes, after a fit of force constants to given forces (9 atoms, 918 three-phonon q-points): 5.9 min on 16 vCPUs (AMD EPYC).", "Together these used 8.0 vCPU-hours."]}}